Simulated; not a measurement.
{"formula": "AgTaO3", "space_group": "R3c", "property": "cell", "units": {"volume": "Å³ per atom", "a": "Å", "c": "Å"}, "notes": ["The measured volume is a single paper's, mostly at room temperature, and other papers' can differ from it by 1 or 2%.", "A calculated cell leaves out zero-point and thermal expansion, unless its method names them.", "The starting structure is a measured one from the Crystallography Open Database, with 10 atoms in the primitive cell.", "A method without structure_from relaxed the crystal itself. Its time sums all of its runs on this crystal, with any search of magnetic orders. A method with structure_from starts from that ground state, whose runs its time leaves out, and so does one with relaxed_again_from, which then relaxes the crystal by its own method. Runs on elements and free atoms, which many crystals share, are mostly left out too. Machines differ, so like runs' times can differ severalfold. K-points are counted before symmetry."], "calculated": {"the local density approximation": [{"method": "LDA", "program": "our DFT code", "values": {"volume": 11.6}, "vCPU_hours": 0.049, "longest_run": "Our DFT code, LDA relaxation (10 atoms, 108 k-points, 10 steps): 9 s on 4 vCPUs (AMD EPYC)"}], "GGAs": [{"method": "AM05", "program": "VASP 6.6.1", "values": {"volume": 12.0}}, {"method": "BLYP", "program": "our DFT code", "values": {"volume": 12.91, "a": 5.636, "c": 14.084}, "vCPU_hours": 0.037, "longest_run": "Our DFT code, BLYP relaxation (10 atoms, 4×4×4 k-mesh, 9 steps): 8 s on 4 vCPUs (AMD EPYC)"}, {"method": "PBE", "program": "VASP 6.6.1", "values": {"volume": 12.47, "a": 5.568, "c": 13.93}}, {"method": "PBE", "program": "our DFT code", "values": {"volume": 12.47, "a": 5.568, "c": 13.93}, "vCPU_hours": 0.034, "longest_run": "Our DFT code, PBE relaxation (10 atoms, 7×7×7 k-mesh, 2 steps): 8 s on 4 vCPUs (AMD EPYC)"}, {"method": "PBEsol", "program": "our DFT code", "values": {"volume": 11.95}, "vCPU_hours": 0.038, "longest_run": "Our DFT code, PBEsol relaxation (10 atoms, 4×4×4 k-mesh, 11 steps): 10 s on 4 vCPUs (AMD EPYC)"}, {"method": "PBEsol", "program": "VASP 6.6.1", "values": {"volume": 11.96}}, {"method": "revPBE", "program": "our DFT code", "values": {"volume": 12.78, "a": 5.621, "c": 14.008}, "vCPU_hours": 0.037, "longest_run": "Our DFT code, revPBE relaxation (10 atoms, 4×4×4 k-mesh, 9 steps): 8 s on 4 vCPUs (AMD EPYC)"}, {"method": "RPBE", "program": "our DFT code", "values": {"volume": 12.9, "a": 5.642, "c": 14.04}, "vCPU_hours": 0.041, "longest_run": "Our DFT code, RPBE relaxation (10 atoms, 4×4×4 k-mesh, 9 steps): 8 s on 4 vCPUs (AMD EPYC)"}], "GGAs with dispersion forces": [{"method": "BEEF-vdW", "program": "VASP 6.6.1", "values": {"volume": 12.65, "a": 5.608, "c": 13.932}}, {"method": "optB86b-vdW", "program": "VASP 6.6.1", "values": {"volume": 12.18}}, {"method": "optB88-vdW", "program": "VASP 6.6.1", "values": {"volume": 12.32}}, {"method": "PBE+D3", "program": "our DFT code", "values": {"volume": 12.21, "a": 5.527, "c": 13.84}, "vCPU_hours": 0.04, "longest_run": "Our DFT code, PBE+D3 relaxation (10 atoms, 4×4×4 k-mesh, 14 steps): 12 s on 4 vCPUs (AMD EPYC)"}, {"method": "rev-vdW-DF2", "program": "VASP 6.6.1", "values": {"volume": 12.21}}, {"method": "revPBE+D3", "program": "our DFT code", "values": {"volume": 12.24, "a": 5.537, "c": 13.826}, "vCPU_hours": 0.039, "longest_run": "Our DFT code, revPBE+D3 relaxation (10 atoms, 4×4×4 k-mesh, 12 steps): 11 s on 4 vCPUs (AMD EPYC)"}, {"method": "rVV10", "program": "VASP 6.6.1", "values": {"volume": 12.56}}, {"method": "vdW-DF-cx", "program": "VASP 6.6.1", "values": {"volume": 12.05}}, {"method": "vdW-DF2", "program": "VASP 6.6.1", "values": {"volume": 13.22, "a": 5.689, "c": 14.15}}, {"method": "vdW-DF3-opt2", "program": "VASP 6.6.1", "values": {"volume": 12.15}}], "meta-GGAs": [{"method": "LAK", "program": "VASP 6.6.1", "values": {"volume": 12.48, "a": 5.59, "c": 13.833}}, {"method": "MS2", "program": "VASP 6.6.1", "values": {"volume": 12.03}}, {"method": "revTPSS", "program": "VASP 6.6.1", "values": {"volume": 12.14}}, {"method": "r²SCAN", "program": "our DFT code", "values": {"volume": 12.12, "a": 5.522, "c": 13.766}, "vCPU_hours": 0.073, "longest_run": "Our DFT code, r²SCAN single point with band energies (10 atoms, 4×4×4 k-mesh, bands at 62 k-points): 9 s on 4 vCPUs (AMD EPYC)"}, {"method": "r²SCAN", "program": "VASP 6.6.1", "values": {"volume": 12.12}}, {"method": "r²SCAN", "program": "ABINIT 10.8.3", "values": {"volume": 12.11}}, {"method": "r²SCAN+D3", "program": "our DFT code", "values": {"volume": 12.01}, "vCPU_hours": 0.066, "longest_run": "Our DFT code, r²SCAN+D3 relaxation (10 atoms, 4×4×4 k-mesh, 10 steps): 11 s on 4 vCPUs (AMD EPYC)"}, {"method": "r²SCAN+D4", "program": "our DFT code", "values": {"volume": 12.03}, "vCPU_hours": 0.059, "longest_run": "Our DFT code, r²SCAN+D4 relaxation (10 atoms, 4×4×4 k-mesh, 11 steps): 12 s on 4 vCPUs (AMD EPYC)"}, {"method": "r²SCAN+rVV10", "program": "our DFT code", "values": {"volume": 12.0}, "vCPU_hours": 0.064, "longest_run": "Our DFT code, r²SCAN+rVV10 relaxation (10 atoms, 4×4×4 k-mesh, 9 steps): 11 s on 4 vCPUs (AMD EPYC)"}, {"method": "SCAN", "program": "VASP 6.6.1", "values": {"volume": 12.03, "a": 5.507, "c": 13.744}}], "hybrid functionals": [{"method": "B3LYP", "program": "our DFT code", "values": {"volume": 12.53, "a": 5.586, "c": 13.915}, "vCPU_hours": 0.34, "longest_run": "Our DFT code, B3LYP single point with band energies (10 atoms, 4×4×4 k-mesh, bands at 3 k-points): 33 s on 16 vCPUs (Intel Xeon)"}, {"method": "HSE06", "program": "our DFT code", "values": {"volume": 12.16, "a": 5.532, "c": 13.76}, "vCPU_hours": 0.35, "longest_run": "Our DFT code, HSE06 relaxation (10 atoms, 50 k-points, 5 steps): 24 s on 16 vCPUs (AMD EPYC)"}, {"method": "HSE06+D3", "program": "our DFT code", "values": {"volume": 11.87}, "vCPU_hours": 0.36, "longest_run": "Our DFT code, HSE06+D3 relaxation (10 atoms, 50 k-points, 5 steps): 41 s on 16 vCPUs (Intel Xeon)"}, {"method": "HSEsol", "program": "our DFT code", "values": {"volume": 11.82}, "vCPU_hours": 0.56, "longest_run": "Our DFT code, HSEsol relaxation (10 atoms, 50 k-points, 7 steps): 90 s on 16 vCPUs (AMD EPYC)"}, {"method": "PBE0", "program": "our DFT code", "values": {"volume": 12.15, "a": 5.532, "c": 13.76}, "vCPU_hours": 0.33, "longest_run": "Our DFT code, PBE0 relaxation (10 atoms, 50 k-points, 5 steps): 32 s on 16 vCPUs (Intel Xeon)"}, {"method": "r²SCAN0", "program": "our DFT code", "values": {"volume": 11.97, "a": 5.506, "c": 13.679}, "vCPU_hours": 0.31, "longest_run": "Our DFT code, r²SCAN0 relaxation (10 atoms, 50 k-points, 5 steps): 31 s on 16 vCPUs (Intel Xeon)"}, {"method": "r²SCANh", "program": "our DFT code", "values": {"volume": 12.06, "a": 5.516, "c": 13.727}, "vCPU_hours": 0.23, "longest_run": "Our DFT code, r²SCANh single point with band energies (10 atoms, 4×4×4 k-mesh, bands at 2 k-points): 18 s on 16 vCPUs (AMD EPYC)"}]}, "without_a_value": [{"methods": ["HSE06 in VASP"], "why": "It gave no result. The electrons did not reach self-consistency."}, {"methods": ["r²SCAN-L in VASP"], "why": "Our set-up doesn't run it."}, {"methods": ["OFR2 in VASP"], "why": "Our set-up doesn't run it."}], "notes_on_the_results": {"notes_on_several_methods": [{"methods": ["LDA", "AM05", "PBEsol", "optB86b-vdW", "optB88-vdW", "rev-vdW-DF2", "rVV10", "vdW-DF-cx", "vdW-DF3-opt2", "MS2", "revTPSS", "r²SCAN in VASP 6.6.1", "r²SCAN in ABINIT 10.8.3", "r²SCAN+D3", "r²SCAN+D4", "r²SCAN+rVV10", "HSE06+D3", "HSEsol"], "note": "Its relaxed structure has space group R-3c."}, {"methods": ["PBE in VASP 6.6.1", "PBE+D3", "revPBE+D3", "r²SCAN in our DFT code", "HSE06", "PBE0", "r²SCAN0", "r²SCANh"], "note": "Its relaxed structure has space group R-3c, to within 0.1 Å."}]}}